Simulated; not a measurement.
{"formula": "LiEuAsS3", "space_group": "P2_1/c", "property": "band gap", "method": {"name": "HSE06, without phonons or spin–orbit coupling", "program": "our DFT code", "known_error": "In our tests on three rock-salt chalcogenides of divalent europium, HSE06's gap was 1 to 1.5 eV narrower than the measured one, and we have no test on its other compounds."}, "notes": ["The least direct gap is taken within one spin.", "With divalent europium this gap depends on the code: VASP's is usually about 0.3 eV narrower than our DFT code's.", "HSE06's band edges were sought on its k-mesh, at points where the ground state's bands lie at or near their edges, and where its own levels pointed to a narrower gap. So a place that symmetry doesn't fix is usually taken from those bands, and is only rough.", "HSE06 with spin–orbit coupling isn't set up here for magnets.", "Coordinates of k are in the reciprocal axes of the conventional cell.", "The remaining notes are on the crystal's structure and ground state.", "r²SCAN can make the volume of a compound of divalent Eu 5% too small.", "r²SCAN can choose the wrong magnetic order in a metal."], "caution": "The crystal's structure or ground state is in some doubt; see the notes after the results.", "structure": {"cell": {"a": 5.705, "b": 13.14, "c": 7.166, "beta": 104.78}, "sites": [["Li", "4e", 0.2113, 0.2069, 0.4304], ["Eu", "4e", 0.1718, 0.5803, 0.7657], ["As", "4e", 0.3766, 0.5966, 0.3346], ["S", "4e", 0.2149, 0.1275, 0.116], ["S", "4e", 0.2428, 0.7148, 0.106], ["S", "4e", 0.3019, 0.045, 0.6433]], "relaxed_in": "r²SCAN", "starting_structure": "a measured one from the Crystallography Open Database"}, "values": {"band_gap_eV": 1.22, "gap_type": "indirect, but nearly direct", "valence_top_at": "near k = (0.3, 0, 0.26)", "conduction_bottom_at": "near k = (0.53, 0, −0.16)", "least_direct_gap_eV": 1.24, "least_direct_gap_at": "near k = (0.53, 0, −0.16)", "band_gap_with_spin_orbit_eV": null}, "measured": ["Measured: band gap 2.0 eV."], "ground_state": {"method": "r²SCAN", "program": "our DFT code", "energy_above_hull_meV_per_atom": 25, "band_gap_eV": 0.0, "magnetic_order": "ferromagnetic", "kind_of_order_is_decided_in_this_method": false}, "notes_on_the_results": {"notes": ["At their nearest, the two edges' k-points lie 0.19 Å⁻¹ apart.", "Both edges belong to the majority spin.", "The structure was relaxed as a metal's, since r²SCAN leaves it no gap.", "The remaining notes are on the crystal's structure and ground state.", "The magnetic order is undecided, since the lowest states are too close to rank with confidence.", "r²SCAN puts europium's filled 4f states too high, which often closes a gap, and then makes its magnetic order unreliable. In that functional the crystal's electrons nearly fill whole bands, so the real one may well be a semiconductor."]}, "run_times": {"this_property": ["Our DFT code, HSE06 single point with band energies (24 atoms, 30 k-points, bands at 9 k-points, spin-polarised): 1.8 min on 32 vCPUs (AMD EPYC)."]}}